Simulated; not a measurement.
{"formula": "Sr2AuScO6", "space_group": "Fm-3m", "property": "spin–orbit splittings at the band edges", "method": {"name": "r²SCAN with spin–orbit coupling", "program": "dft", "known_error": "In our tests on 11 semiconductors with no atom heavier than tellurium, r²SCAN's split-off energies were typically 5% under the measured ones (in Carrier and Wei, arXiv:cond-mat/0403409), while its gaps are usually too narrow, and its spin splittings have had only one test against measurement (Sakano et al., arXiv:1205.3005)."}, "notes": ["The bands, and so the gap, were made self-consistent with spin–orbit coupling, with no atom moved.", "The crystal has an inversion, which with time reversal keeps every level twofold, so no band's spins are split.", "The remaining notes are on the crystal's structure and ground state.", "In our tests on compounds of Rh, Ir, Pd, Pt or Au with oxygen or a halogen, the gap in r²SCAN was typically 30 to 50% narrower than HSE06's, which may itself be too wide."], "structure": {"cell": {"a": 8.029}, "sites": [["Sr", "8c", 0.25, 0.25, 0.25], ["Au", "4a", 0, 0, 0], ["Sc", "4b", 0.5, 0.5, 0.5], ["O", "24e", 0.2453, 0, 0]], "relaxed_in": "r²SCAN", "starting_structure": "a calculated one from the Alexandria database"}, "values": {"r²SCAN_gap_without_the_coupling_eV": 1.99, "r²SCAN_gap_with_the_coupling_eV": 1.92, "valence_top_at": "X", "conduction_bottom_at": "Γ", "valence_spin_splitting_meV": 0, "valence_spin_splitting_coefficient_α_eV_Å": 0, "conduction_spin_splitting_meV": 0, "conduction_spin_splitting_coefficient_α_eV_Å": 0}, "ground_state": {"method": "r²SCAN", "program": "dft", "energy_above_hull_meV_per_atom": 36, "magnetic_order": "none"}, "notes_on_the_results": {"notes": ["Without the coupling, the valence edge at X has three levels within 157 meV. With it, the second pair of levels there lies 281 meV lower than the first, and the third 297 meV lower. The closest fit to one threefold level has a split-off energy of 268 meV, with the reverse of the coupling's sign in p orbitals. That doesn't count as a value, since the fit misses one of the levels by 54 meV.", "Without the coupling, the conduction edge isn't a threefold level that lies clear of the other bands, so it gets no split-off energy."]}, "run_times": {"this_property": ["r²SCAN+SOC single point with band energies (10 atoms, 4×4×4 k-mesh, with a search for the band edges over many further k-points): 10 s on 16 vCPUs (Intel Xeon)."]}}